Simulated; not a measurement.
{"formula": "WN2", "space_group": "Fd-3m", "property": "point defect", "of": {"defect": "S on N's site"}, "method": {"name": "HSE06 supercell at one k-point, with the atoms held where r²SCAN left them after a search in PBEsol, and corrected for its size", "program": "VASP 6.6.1, with our DFT code for the band gap and the permittivities, and pydefect 0.10.1 for the correction"}, "notes": ["Only the nearest neighbours are listed, so longer bonds may be left out.", "A shallow level's depth isn't the hybrid's own, since the model takes its mass and permittivity from the study in r²SCAN."], "caution": "Some of these results are doubtful; see the notes after them.", "values": {"host_band_gap_eV": 1.38, "stable_charges": [1, 0], "further_charges_may_be_stable": true, "transition_levels": [{"charges": "+1/0", "above_valence_band_eV": 1.38, "below_conduction_band_eV": 0.0, "kind": "shallow donor"}]}, "structure": {"origin_choice": 2, "cell": {"a": 8.504}, "sites": [["W", "8a", 0.125, 0.125, 0.125], ["N", "16c", 0, 0, 0]], "relaxed_in": "r²SCAN", "starting_structure": "a calculated one from the Materials Project"}, "ground_state": {"method": "r²SCAN", "program": "our DFT code", "energy_above_hull_meV_per_atom": 166, "magnetic_order": "none"}, "notes_on_the_results": {"notes": ["Charges from +1 to −3 were calculated, in a supercell of 48 atoms whose images lie 12.0 Å apart. There, at one mean-value k-point, away from Γ, VASP relaxed 15 defect structures with PBEsol, and then, with r²SCAN, the best at each charge that the defect held. A relaxation stops, often at its first step in the second functional, once it is predicted to gain under 4 meV more in the first or 8 meV in the second, and that gain is counted. One that runs out of steps may have up to 50 meV left. The size correction (after Kumagai and Oba) uses a static permittivity of 24.", "VASP then ran HSE06 on two of the defect's structures and on the perfect cell, with the atoms held. Those are the states that were stable in r²SCAN or might become so, and the hybrid hasn't tested any other charge. The valence-band top is the perfect cell's highest level, moved by r²SCAN's step from its k-point to the true top, and the gap of 1.4 eV is HSE06's by our DFT code. These values leave out spin–orbit coupling, which narrows the ground state's gap by 0.05 eV.", "As the Fermi level rises through the gap, the defect's charge goes from +1 to 0. (+1/0) is shallow: no deeper state of its electron was found, and a hydrogen-like model with a calculated band mass of 0.23 free-electron masses binds it by under 0.01 eV. No negative state was found to be stable in the gap.", "Counting from the valence-band top, the study from r²SCAN's energies, in the same gap, has (+1/0) shallow, under 0.01 eV from the conduction-band bottom by a hydrogen-like model.", "At a charge of +1, it has 2 W at 2.32 Å, where N had 2 W at 1.84 Å, and lies 1.4 Å off the site.", "At a charge of −1 the extra electrons spread widely from each of the search's usual starting structures that settled in PBEsol, whose conduction band lies too low. So two distorted starting structures were relaxed again at a k-point where that band lies 0.28 eV higher. None gave a settled structure with those electrons localised in the gap. A DX centre isn't ruled out.", "The remaining notes are on the crystal's structure and ground state.", "The crystal's relaxation moved far from the starting structure.", "The crystal's relaxation began in space group I-42d with 6 atoms in the primitive cell, and ended within 0.03 Å of the higher symmetry of space group Fd-3m.", "Another structure of this formula, one from the Materials Project in space group P6_3/mmc, lies 59 meV per atom below the crystal.", "At its size, the gap in r²SCAN is typically 20 to 40% too narrow, by our tests, and can be under half the real one."], "on_the_method": {"known_error": "Twenty donors' levels were 0.13 eV from measured ones on average, but the eight deeper than 0.1 eV were 0.3 off and the worst 1.2."}}, "run_times": {"this_property": ["Our DFT code, r²SCAN single point (6 atoms, 6×6×6 k-mesh): 8 s on 4 vCPUs (AMD EPYC).", "Our DFT code, HSE06 single point with band energies (6 atoms, 5×5×5 k-mesh, bands at 1 k-point): 33 s on 16 vCPUs (AMD EPYC).", "Our DFT code, HSE06 single point (6 atoms, 5×5×5 k-mesh): 28 s on 16 vCPUs (AMD EPYC).", "Our DFT code, r²SCAN single point with band energies (6 atoms, 5×5×5 k-mesh, bands at 4 k-points): 5 s on 4 vCPUs (AMD EPYC).", "Our DFT code, r²SCAN DFPT Γ-point phonons, permittivity and Born charges with their ground state (6 atoms, 5×5×5 k-mesh, 8×8×8 k-mesh for the density and further k-points of its own for the field's response): 36 s on 16 vCPUs (AMD EPYC).", "pydefect, finite-size charge corrections, 18 runs: 2 to 3 s each on 4 vCPUs, summing to 41 s.", "Its runs, timed or not, include those on the perfect crystal, and the semilocal search for the defect's structures."]}}